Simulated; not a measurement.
{"formula": "MgAs2", "space_group": "I4_122", "property": "point defect", "of": {"defect": "Si on As's site"}, "method": {"name": "HSE06 supercell at one k-point, with the atoms held where r²SCAN left them after a search in PBEsol, and corrected for its size", "program": "VASP 6.6.1, with our DFT code for the band gap and the permittivities, and pydefect 0.10.1 for the correction"}, "notes": ["Charges from +3 to −1 were calculated, in a supercell of 48 atoms whose images lie 11.2 Å apart. There, at one mean-value k-point, away from Γ, VASP relaxed 19 defect structures with PBEsol, and then, with r²SCAN, the best at each charge that the defect held. A relaxation stops, often at its first step in the second functional, once it is predicted to gain under 4 meV more in the first or 8 meV in the second, and that gain is counted. One that runs out of steps may have up to 50 meV left. The size correction (after Kumagai and Oba) uses a static permittivity of 12.4 to 14.0 by axis.", "Only the nearest neighbours are listed, so longer bonds may be left out.", "The remaining notes are on the crystal's structure and ground state.", "The gap in r²SCAN is typically 20 to 30% too narrow, by our tests."], "caution": "Some of these results are doubtful; see the notes after them.", "values": {"host_band_gap_eV": 1.49, "stable_charges": [1, 0, -1], "transition_levels": [{"charges": "+1/0", "above_valence_band_eV": 0.53, "below_conduction_band_eV": 0.96}, {"charges": "0/-1", "above_valence_band_eV": 0.63, "below_conduction_band_eV": 0.85}]}, "structure": {"cell": {"a": 7.945, "c": 4.602}, "sites": [["Mg", "4a", 0, 0, 0], ["As", "8f", 0.4432, 0.25, 0.125]], "relaxed_in": "r²SCAN", "starting_structure": "a calculated one from the Alexandria database"}, "ground_state": {"method": "r²SCAN", "program": "our DFT code", "energy_above_hull_meV_per_atom": 46, "magnetic_order": "none"}, "notes_on_the_results": {"notes": ["VASP then ran HSE06 on five of the defect's structures and on the perfect cell, with the atoms held. Those are the states that were stable in r²SCAN or might become so, and the hybrid hasn't tested any other charge. The valence-band top is the perfect cell's highest level, moved by r²SCAN's step from its k-point to the true top, and the gap of 1.5 eV is HSE06's by our DFT code.", "As the Fermi level rises through the gap, the defect's charge goes from +1 to 0, then −1. (+1/0) lies 0.53 eV above the valence-band top and 0.96 eV below the conduction-band bottom. (0/−1) lies 0.63 eV above the valence-band top and 0.85 eV below the conduction-band bottom.", "Counting from the valence-band top, the study from r²SCAN's energies, in the same gap, has (+1/0) at 0.42 eV; (0/−1) at 0.64 eV.", "At a charge of −1, it has 2 As at 2.41 Å and 2 Mg at 2.61 Å, where As had 2 As at 2.46 Å and 2 Mg at 2.67 Å. At a charge of 0, with one unpaired electron and 42% of the atoms' spin on one Si, it has 2 As at 2.38 Å and 2 Mg at 2.66 to 2.81 Å, where As had 2 As at 2.46 Å and 2 Mg at 2.67 Å. At a charge of +1, it has 3 As at 2.33 to 2.75 Å and 1 Mg at 2.59 Å, where As had 2 As at 2.46 Å and 2 Mg at 2.67 Å (of which 1 Mg is now 3.77 Å away), and lies 0.9 Å off the site.", "The charge 0 is stable by only 0.05 eV, which is within this method's error, so it may not be stable at all.", "The remaining notes are on the crystal's structure and ground state.", "Only estimates put some other structures of this formula higher, so one may still be lower. They rest on stored DFT results in our DFT code's r²SCAN+rVV10, shifted by a fit to the scale of our DFT code's r²SCAN. Only the shift depends on structures that a learned potential relaxed."], "on_the_method": {"known_error": "Only two deep acceptors' levels were checked, which were 0.06 and 0.13 eV deeper than measured."}}, "run_times": {"this_property": ["Our DFT code, r²SCAN single point (6 atoms, 81 k-points): 4 s on 4 vCPUs (AMD EPYC 9R45).", "Our DFT code, HSE06 single point with band energies (6 atoms, 6×6×6 k-mesh, bands at 2 k-points): 69 s on 16 vCPUs (Intel Xeon).", "Our DFT code, r²SCAN single point with band energies (6 atoms, 192 k-points, bands at 4 k-points): 9 s on 4 vCPUs (Intel Xeon 6975P-C).", "Our DFT code, r²SCAN DFPT Γ-point phonons, permittivity and Born charges with their ground state (6 atoms, 160 k-points, 640-point k-mesh for the density and further k-points of its own for the field's response): 35 s on 16 vCPUs (AMD EPYC).", "pydefect, finite-size charge corrections, 24 runs: 2 to 3 s each on 4 vCPUs (AMD EPYC), summing to 53 s.", "Its runs, timed or not, include those on the perfect crystal, and the semilocal search for the defect's structures."]}}